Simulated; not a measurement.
{"formula": "NaAlSi3O8", "space_group": "Pc", "property": "orbital make-up of the electronic states", "method": {"name": "r²SCAN, with Löwdin's projections of the states", "program": "our DFT code", "known_error": "In our tests on 61 crystals, our DFT code and VASP agreed within 0.05 eV on a centre and 1 point on a share nine times in ten, but another choice of orbitals often changes a share by 10 to 60% of itself, and typically moves a centre by 0.1 eV, or by 0.3 for an early metal's d and 0.7 for a metal's p."}, "notes": ["Our DFT code projects the states on free atoms' orbitals, made orthogonal by Löwdin's method, and our own script averages over energy, so counts and shares are approximate.", "A shell's centre is the mean energy of the middle 80% of its filled states, over all its element's atoms, and its marks are the means around their 10% and 90% points. Its count includes its share of the bonds, so a formally empty shell has one too.", "What a shell has below the lowest energy that is counted, as in the 2s bands of N, O and F, is left out, so its count can be short.", "Energies are from the valence-band top, and states are counted down to −12 eV. A shell may have gaps between its marks, so its centre is a mean and needn't be a level. Weight in a distant band can pull a mark far out, and the centre too.", "The shares of the highest filled and the lowest empty state are means over any states that are degenerate with them. Those within 0.3 eV can differ, since a flatter band nearby can outweigh that state.", "The remaining notes are on the crystal's structure and ground state.", "The gap in r²SCAN is typically 20 to 30% too narrow, by our tests."], "caution": "Some of these results are doubtful; see the notes after them.", "values": {"filled_shells": {"Al 3p": {"electrons_per_atom": 0.7, "centre_eV": -3.19, "lower_mark_eV": -4.8, "upper_mark_eV": -1.1}, "Si 3p": {"electrons_per_atom": 0.9, "centre_eV": -4.32, "lower_mark_eV": -6.6, "upper_mark_eV": -1.8}, "O 2p": {"electrons_per_atom": 5.2, "centre_eV": -2.46, "lower_mark_eV": -6.1, "upper_mark_eV": -0.4}}, "shares_within_0.3_eV_of_the_valence_band_top_percent": {"O 2p": 97, "Si 3p": 1, "the rest": 1}, "shares_within_0.3_eV_of_the_conduction_band_bottom_percent": {"O 2p": 2, "Si 3p": 1, "Al 3p": 1, "the rest": 96}, "shares_of_the_highest_filled_state_percent": {"O 2p": 98, "Si 3p": 1, "the rest": 1}, "shares_of_the_lowest_empty_state_percent": {"the rest": 99}}, "structure": {"cell": {"a": 8.218, "b": 4.804, "c": 11.738, "beta": 132.42}, "sites": [["Na", "2a", 0, 0.2153, 0], ["Al", "2a", 0.1312, 0.3662, 0.3358], ["Si", "2a", 0.458, 0.0915, 0.6537], ["Si", "2a", 0.5194, 0.4187, 0.339], ["Si", "2a", 0.8316, 0.1365, 0.652], ["O", "2a", 0.2232, 0.2145, 0.5064], ["O", "2a", 0.3449, 0.4869, 0.3527], ["O", "2a", 0.4086, 0.1997, 0.1966], ["O", "2a", 0.591, 0.3012, 0.8026], ["O", "2a", 0.6187, 0.0268, 0.6232], ["O", "2a", 0.749, 0.2871, 0.4948], ["O", "2a", 0.9639, 0.3528, 0.7937], ["O", "2a", 0.9796, 0.125, 0.1842]], "relaxed_in": "r²SCAN", "starting_structure": "a calculated one from the Alexandria database"}, "ground_state": {"method": "r²SCAN", "program": "our DFT code", "energy_above_hull_meV_per_atom": 0, "magnetic_order": "none"}, "notes_on_the_results": {"notes": ["The rest of the states lies in shells that aren't named, such as most elements' outer s, or in no orbital, as between the atoms. At the conduction-band bottom it is so large that the named shells are a poor description. Most metals' empty p shells aren't projected on, so their neighbours' counts and shares take in part of that weight."]}, "run_times": {"this_property": ["Our DFT code, r²SCAN single point with density of states (26 atoms, 45 k-points, 588-point k-mesh for the density of states): 93 s on 16 vCPUs (Intel Xeon)."]}}